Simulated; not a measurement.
{"formula": "Na3Ga2RhO6", "space_group": "C2/m", "property": "spin–orbit splittings at the band edges", "method": {"name": "r²SCAN with spin–orbit coupling", "program": "dft", "known_error": "In our tests on 11 semiconductors with no atom heavier than tellurium, r²SCAN's split-off energies were typically 5% under the measured ones (in Carrier and Wei, arXiv:cond-mat/0403409), while its gaps are usually too narrow, and its spin splittings have had only one test against measurement (Sakano et al., arXiv:1205.3005)."}, "notes": ["The bands, and so the gap, were made self-consistent with spin–orbit coupling, with no atom moved.", "The crystal has an inversion, which with time reversal keeps every level twofold, so no band's spins are split.", "Coordinates of k are in the reciprocal axes of the conventional cell.", "The remaining notes are on the crystal's structure and ground state.", "In our tests on compounds of Rh, Ir, Pd, Pt or Au with oxygen or a halogen, the gap in r²SCAN was typically 30 to 50% narrower than HSE06's, which may itself be too wide."], "structure": {"cell": {"a": 5.229, "b": 9.055, "c": 5.543, "beta": 108.31}, "sites": [["Na", "2a", 0, 0, 0], ["Na", "4g", 0, 0.3366, 0], ["Ga", "4h", 0, 0.1669, 0.5], ["Rh", "2d", 0, 0.5, 0.5], ["O", "4i", 0.2254, 0, 0.6992], ["O", "8j", 0.237, 0.3296, 0.6998]], "relaxed_in": "r²SCAN", "starting_structure": "a calculated one from the Alexandria database"}, "values": {"r²SCAN_gap_without_the_coupling_eV": 2.71, "r²SCAN_gap_with_the_coupling_eV": 2.69, "valence_top_at": "zone-boundary point k = (0.5, 0.5, 0)", "conduction_bottom_at": "near k = (0.42, 0, −0.4)", "valence_spin_splitting_meV": 0, "valence_spin_splitting_coefficient_α_eV_Å": 0, "conduction_spin_splitting_meV": 0, "conduction_spin_splitting_coefficient_α_eV_Å": 0}, "ground_state": {"method": "r²SCAN", "program": "dft", "energy_above_hull_meV_per_atom": 0, "magnetic_order": "none"}, "notes_on_the_results": {"notes": ["Without the coupling, neither edge is a threefold level that lies clear of the other bands, so no split-off energy is given."]}, "run_times": {"this_property": ["r²SCAN+SOC single point with band energies (12 atoms, 84 k-points, with a search for the band edges over many further k-points): 14 s on 16 vCPUs (Intel Xeon)."]}}